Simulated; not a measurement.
{"material": "amorphous Mg₇₀Zn₃₀", "nominal_atomic_percent": {"Mg": 70.0, "Zn": 30.0}, "how_its_cells_were_made": "The learned potential PET-MAD-S 1.6 cooled 6 melts of about 100 atoms (starting temperature 1100 to 1200 K) at 13 to 14 K/ps, with its pressure corrected to DFT's, to 45% of their starting temperature, and then to 300 K in a few ps. VASP, in r²SCAN at one k-point, without spin, then relaxed each glass's atoms and volume at 0 K. So fast a quench leaves more disorder than a real glass has, and the composition may really crystallise or unmix.", "cells": 6, "density": {"method": "The volume that VASP's r²SCAN gave after the learned potential's quench.", "known_error": "Against 31 measured amorphous metals it was 3% high on average, and its root-mean-square error in a change was 9%.", "g_per_cm3": 3.06}, "resistivity": {"method": "Calculated by the Kubo–Greenwood formula, in r²SCAN without spin, by our plane-wave PAW DFT code, at 500 eV on a shifted 3×3×3 mesh. The formula's delta function is broadened to a half-width of 0.1 eV at 1/e of its height. The cells' conductivities are averaged over the axes and then over the cells. The structure is VASP's relaxed one, with no thermal motion, so the temperature enters only by the Fermi function. Spin–orbit coupling, localisation beyond the cell, and a real sample's impurities, voids and surfaces are left out.", "known_error": "It narrowly missed our bar on 93 measured amorphous metals with under 40% of Mn, Fe and Co. It was about 10% low on average, and the root-mean-square error of the logarithm was 26% (32% among films), against 53% for one constant. By a split made afterwards, the 71 that are based on transition metals give 21% against 28%, with 83% of clearly different pairs in the right order, where our bar is 85%. All ten that measure over 300 µΩ cm came out at 0.4 to 0.7 of that. Only one of the 93 held nitrogen, and none was a boride or phosphide of an early transition metal.", "numerical_tests": "In tests on other cells, a 4×4×4 mesh moved seven resistivities by −2 to +7%. In PBEsol, 200 atoms moved three glasses' by about 1%, and raised a better conductor's by 19%. Our own sum on VASP's matrix elements agreed within 3% in three cells, in r²SCAN and PBEsol.", "cautions": ["Some of these results are doubtful; see the notes after them."], "at_300_k_microohm_cm": 49.2, "its_standard_error_over_the_cells": 2.0, "by_cell_microohm_cm": {"1": 52.6, "2": 46.2, "3": 45.4, "4": 46.2, "5": 57.0, "6": 49.6}, "at_other_broadenings_microohm_cm": {"0.05 eV": 55.1, "0.2 eV": 47.7, "0.4 eV": 53.1}, "notes_on_the_results": {"cautions": ["In cell 5, Bragg reflections are stronger than in most of our glasses, and such partial order can lower the resistivity.", "In cells 2, 3 and 5, the program found no broadening at which the conductivity is level at 300 K.", "Among the 16 checked alloys that were calculated at under 100 µΩ cm, one constant did nearly as well as this method (27% against 24%), and so good a conductor can need a larger cell."]}}, "thermal_conductivity": {"method": "The electrons' part is from the same Kubo–Greenwood sums, in r²SCAN without spin, by our plane-wave PAW DFT code. The vibrations' part is by the harmonic theory of Allen and Feldman, in r²SCAN without spin, by our plane-wave PAW DFT code. That relaxed the atoms of cells 1 and 2 again, and found the force constants by perturbation theory, at 500 eV and Γ with the levels smeared by 0.2 eV. They were interpolated to 4×4×4 wavevectors, and the theory's delta function was given a standard deviation of 0.54 meV. The structure is frozen at every temperature. Anharmonicity and the long free paths of sound waves are left out.", "known_error": "It failed our check on 17 totals from laboratories, with a root-mean-square error of the logarithm of 44%, against 42% for a guess from one resistivity for all. Without one paper's three Fe–Sn films, whose values are indirect, those are 27 and 39%. By a split made afterwards, the seven non-magnetic ones, all bulk glasses of Zr or Pd, give 9 and 15%, but are too few to judge by. The electrons' part has the resistivity's error. In five non-magnetic glasses the vibrations' part was 0.4 to 0.8 of what the measured total leaves after the Wiedemann–Franz law. Only room temperature was compared.", "total_at_300_k_w_per_m_k": 16.1, "electrons_part_at_300_k_w_per_m_k": 15.5, "their_lorenz_number_v2_per_k2": 2.55e-08, "vibrations_part_at_300_k_w_per_m_k": 0.54, "total_by_temperature_w_per_m_k": {"100 K": 5.33, "150 K": 7.95, "200 K": 10.6, "250 K": 13.3, "300 K": 16.1, "400 K": 21.6, "500 K": 27.2, "600 K": 32.6}}, "thermopower": {"method": "The same Kubo–Greenwood sums, in r²SCAN without spin, by our plane-wave PAW DFT code.", "known_error": "It isn't converged in the mesh or the broadening, and halving or doubling that flipped its sign in about a third of 270 alloys. In three papers' nine glasses, eight of them based on Ca or Ga, its sign was right, and its root-mean-square error was 4 µV/K, against 6 for guessing zero. It didn't follow their changes with composition.", "at_300_k_microvolt_per_k": -0.3, "its_standard_error_over_the_cells": 3.0, "at_other_broadenings_microvolt_per_k": {"0.05 eV": 2.6, "0.2 eV": -0.9}}, "density_of_states": {"method": "Our sums over the same levels, in r²SCAN without spin, by our plane-wave PAW DFT code, each broadened by exp(−x²/s²) with s = 0.15 eV, and counting both spins.", "known_error": "It wasn't checked against measurements. A measured Sommerfeld coefficient is larger than the bare one, by the electrons' coupling to vibrations and spins.", "at_the_fermi_level_per_ev_and_atom": 0.35, "bare_sommerfeld_coefficient_mj_per_k2_and_mole_of_atoms": 0.82, "by_depth_below_the_fermi_level_per_ev_and_atom": {"0.5 eV": 0.33, "1 eV": 0.31, "1.5 eV": 0.38, "2 eV": 0.35, "2.5 eV": 0.31, "3 eV": 0.27, "3.5 eV": 0.27, "4 eV": 0.24, "4.5 eV": 0.23, "5 eV": 0.22, "5.5 eV": 0.19, "6 eV": 0.18, "6.5 eV": 0.16, "7 eV": 0.17, "7.5 eV": 4.22, "8 eV": 2.19}}, "thermodynamics": {"method": "Our harmonic sums over the modes of cells 1 and 2, in r²SCAN without spin, by our plane-wave PAW DFT code, at constant volume and with no part for electrons or spins.", "known_error": "They weren't checked against measurements. They leave out anharmonicity, expansion, the glass transition and the configurational entropy.", "heat_capacity_j_per_g_k": {"100 K": 0.433, "150 K": 0.544, "200 K": 0.597, "250 K": 0.625, "300 K": 0.641, "400 K": 0.658, "500 K": 0.666, "600 K": 0.671}, "vibrational_entropy_at_300_k_j_per_k_and_mole_of_atoms": 34.6, "zero_point_energy_mev_per_atom": 30.7}, "run_times": ["r²SCAN ground state and Kubo–Greenwood sums in our DFT code, 6 runs (100 atoms): 172 to 215 s each on 16 vCPUs (AMD EPYC).", "r²SCAN relaxation, perturbation theory and Allen–Feldman sums in our DFT code, 2 runs (100 atoms): 669 to 756 s each on 16 vCPUs (AMD EPYC)."]}